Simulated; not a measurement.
{"subject": "A step of wet etching: the Sn–O bond of Sn(OH)₂F–OSn(OH)₃, attacked in water by H₃PO₄, with 3 further water molecules", "context": "The cluster is a free molecule that stands for one site of SnO₂, with no lattice to hold it. A metal starts with at most four neighbours here, fewer than it has in many solids, and so may react far more easily than its film. Its levels include its uptake of water, which is taken to be fast, so they aren't like for like with a nonmetal's. It can take up only the case's own few waters, which it shares with any second metal, so it may still have too few. The etchant is met in hot phosphoric acid. Clusters and etchants are crossed systematically, so this needn't be a workable etch, and one step's rate isn't a film's etch rate.", "cluster_smiles": "[OH][Sn]([OH])([OH])[O:2][Sn:1]([OH])([OH])[F]", "etchant_smiles": "[OH:3]P(O)(O)=O", "numbered_atoms": "1 is the centre, 2 leaves it, and 3 or an atom like it attacks. Protons on N, O, S and halogens are free to move, so the names are of the starting forms.", "total_charge": 0, "method": {"search": "A learned potential (OrbMol-v2), with a correction for the solvent that we fitted to DFT, searched at random for the complexes, intermediates and saddles, with protons passing directly or by way of the other molecules. It kept only paths on which the named etchant breaks the named bond, though a water may bind the centre too, and which leave the cluster's other bonds whole. So an attack by another of the molecules, on another bond or on a capping group may be faster. It also left out structures with a further bridge to a metal, which can be much lower. Most of that search ran on a quicker network that we taught to copy the potential, which then refined the lowest. A second search tried more of the waters on each metal, and other ways of sharing them and their protons, at the minima and saddles of the likelier paths, and a third did so again at those that then seemed to decide the barrier. DFT converged those that seemed clearly lower, and ωB97M-V chose among them. B3LYP-D4 binds each of a metal's ligands about 10 kJ/mol more weakly than ωB97M-V. That, and its liking for H₃O⁺, were then allowed for in choosing those forms, the paths and the side wells. All structures are closed shells, so no path by way of radicals, or of the solid's own electrons and holes, was searched.", "structures_and_vibrations": "B3LYP-D4 in PySCF, in a C-PCM continuum of water with SMD's radii (but at least 2 Å for metals), then converged the lowest candidates, followed each saddle downhill to both its ends by relaxations in short steps, and gave the vibrations, by differences of its forces. Its basis is def2-SVP on H to F, and def2-TZVP on heavier atoms without the main groups' f functions, with diffuse functions on N, chalcogens and halogens. Every structure, vibration and energy here is from DFT or beyond. ", "energies": "Final energies are single points by PySCF, in the def2-TZVPD basis with density fitting, in SMD's continuum of water at 25 °C, with SMD18's radii for Br and I and at least 2 Å for each metal. Elements past Kr have def2's scalar-relativistic core potentials, and there is no other relativity, no spin–orbit coupling and no counterpoise correction. The second continuum is C-PCM, with 1.2 times the van der Waals radii (1.32 Å for H, and at least 2.4 Å for metals) and no surface tensions. The values in a vacuum are on the same structures. There most ions with two or more negative charges don't bind their last electrons, which only the basis holds in. CCSD(T) is a composite estimate of its basis limit in a vacuum, with ωB97M-V's solvation energy added: Hartree–Fock in quadruple zeta, MP2's correlation extrapolated from triple and quadruple zeta (both by PySCF), and Psi4's DLPNO-CCSD(T) less its local MP2 in triple zeta, with its normal cut-offs, but for a tight one on pairs and looser ones on triples. The bases are jun-cc-pV(n+d)Z for H, B to F and Al to Cl, cc-pwCVnZ for the d block, and aug-cc-pwCVnZ less its highest diffuse shell for the heavier p block, with core potentials from Cu on. The d block's outer cores and the heavier p block's d shells are correlated, and other cores are frozen. On 14 small reactions of ours, the local approximation was 0.014 eV (0.6% of their mean size) from canonical CCSD(T) on average, and at most 0.04 eV (3%), and bound every complex a little too weakly.", "charges_and_bond_orders": "Charges, Wiberg's bond orders (both in intrinsic atomic orbitals) and frontier levels are ωB97M-V's in SMD. Atoms are numbered by their lines in that point's own structure, and angles are in degrees.", "free_energies": "A free energy adds to each method's energy the zero-point and thermal terms of a rigid rotor and harmonic oscillator, with Grimme's free-rotor entropy for soft modes, at 1 mol/L. Each state is the lowest arrangement that was found for it, with no symmetry number or entropy of conformers, so values are for one bond. Changes of conformer and of hydrogen bonds, the moves of protons away from an intermediate's centre or within the reactants' and products' complexes, and a metal's uptake of water are all taken to be fast.", "barriers_and_rates": "The barrier is the largest rise in free energy along the path, from the separate reactants, their complex, or any intermediate that is reached before that rise's top. B3LYP-D4, with estimated thermal terms, judges which minima off the path are so reached. But where such a minimum seemed deep enough to raise the barrier, and its way in lay within about 30 kJ/mol of that top, ωB97M-V at 25 °C settles it for all methods. Every method's barrier is along the path that is lowest by ωB97M-V, which needn't be its own lowest. Rates are Eyring's, with no tunnelling or recrossing. The continuum is that of pure water at 25 °C at every temperature, which is a rough stand-in for a hot or concentrated bath, and its own entropy is counted in the energy. Bringing molecules together costs a gas's entropy here, so a barrier from the separate reactants probably grows too fast with temperature, by roughly 15 kJ/mol in 100 K, and these rates give no reliable activation energy."}, "known_errors": "These calculations missed their check against measurements, in every method. On 31 measured rates of molecules in water, ωB97M-V's barriers are 13 kJ/mol (17%) off on average, which is over a hundredfold in rate. It orders 49 of 53 clearly different pairs of molecules' rates rightly, but its differences are about as far off as the measured ones are large. Against 19 etch rates of Si, Ge and their compounds, each taken as one site's barrier, it's 27 kJ/mol (30%) off, and orders only 16 of 21 clear pairs rightly, so it doesn't predict selectivities. Its 22 activation energies are 30 kJ/mol (51%) too low on average. No molecule tested an oxidation, fluoride's attack on Si, or any bond of Si or Ge but Si–O, and nothing tested HfO₂, ZrO₂, a low-k film or any III–V compound but AlN. For metals, ωB97M-V's barriers are 15 kJ/mol (29%) too low on average for eight exchanges on dissolved Al and Ga. Against nine etch rates of metals' oxides they are 44 (54%) too low, and order only 8 of 14 clear pairs rightly. In our own tests, three new searches in place of the one, with an earlier and less thorough way of following them up, moved 102 barriers by 4 kJ/mol (6%) on average, 13 of them by over 10, and by at most 26. Converging and vibrating the structures again in a triple-zeta basis on every atom moved 21 smaller cases' barriers by 1.2 kJ/mol (1.4%) on average, and by at most 4. The forces leave out the grid's response. Adding it, on a finer grid, moved 34 structures' free energies by 0.3 kJ/mol on average (0.4% of a typical barrier), and by at most 3.", "separate_reactants": {"about": "The zero of every level is the cluster alone at 1 mol/L, and the etchant together with its waters at 1 mol/L, each in the continuum. Its metal has taken up no more water there, so the other levels include any that it then binds.", "cluster": {"centre": "Sn6", "centre's_charge": 2.08, "centre's_neighbours": [{"atoms": "Sn6–O5", "group": "O(Sn), which leaves", "length_ang": 1.966, "bond_order": 0.71, "charge": -1.02, "hydrogen_bonds_accepted": 0}, {"atoms": "Sn6–O7", "group": "OH", "length_ang": 1.97, "bond_order": 0.73, "charge": -0.92, "hydrogen_bonds_accepted": 0, "angle_from_the_leaving_atom": 111}, {"atoms": "Sn6–O8", "group": "OH", "length_ang": 1.966, "bond_order": 0.74, "charge": -0.9, "hydrogen_bonds_accepted": 0, "angle_from_the_leaving_atom": 115}, {"atoms": "Sn6–F9", "group": "F", "length_ang": 1.958, "bond_order": 0.55, "charge": -0.64, "hydrogen_bonds_accepted": 0, "angle_from_the_leaving_atom": 106}], "highest_filled_eV": -11.564, "lowest_empty_eV": -0.75}, "etchant_with_its_waters": {"molecules": "H₃PO₄ + 3 H₂O", "highest_filled_eV": -11.023, "imaginary_modes_counted_as_real_per_cm": ["14i"]}}, "mechanism": "binding first: the metal takes a new group, beside its waters or in place of one, and the bond breaks afterwards", "lowest_path_found": [{"point": "the reactants' complex", "molecules": "Sn₂H₁₂O₉F⁺ + H₂PO₄⁻", "free_energy_at_25_C_kJ_per_mol": {"ωB97M-V": -92.6, "PBE0-D3(BJ)": -87.2, "r²SCAN-D4": -108.7, "LC-ωPBE-D3(BJ)": -96.1, "ωB97M-V in C-PCM": -95.6}, "energy_without_thermal_terms_by_ωB97M-V_kJ_per_mol": -181.3, "centre": "Sn6", "centre's_charge": 2.03, "centre's_neighbours": [{"atoms": "Sn6–O5", "group": "OH(Sn), which leaves", "length_ang": 2.155, "bond_order": 0.36, "charge": -0.84, "hydrogen_bonds_accepted": 0}, {"atoms": "Sn6–O7", "group": "OH", "length_ang": 2.007, "bond_order": 0.64, "charge": -0.94, "hydrogen_bonds_accepted": 0, "angle_from_the_leaving_atom": 92}, {"atoms": "Sn6–O8", "group": "OH₂", "length_ang": 2.142, "bond_order": 0.39, "charge": -0.72, "hydrogen_bonds_accepted": 0, "angle_from_the_leaving_atom": 87}, {"atoms": "Sn6–F9", "group": "F", "length_ang": 1.993, "bond_order": 0.49, "charge": -0.67, "hydrogen_bonds_accepted": 0, "angle_from_the_leaving_atom": 171}, {"atoms": "Sn6–O15", "group": "OH₂", "length_ang": 2.161, "bond_order": 0.38, "charge": -0.73, "hydrogen_bonds_accepted": 0, "angle_from_the_leaving_atom": 86}, {"atoms": "Sn6–O17", "group": "OH", "length_ang": 2.026, "bond_order": 0.57, "charge": -0.87, "hydrogen_bonds_accepted": 1, "angle_from_the_leaving_atom": 92}]}, {"point": "saddle 1", "what": "Between the two ends of its descents, Sn6–O10 forms and H25 moves from O13 to O15.", "unstable_mode_per_cm": "70i", "that_mode_mostly_changes": ["Sn6–O10"], "free_energy_at_25_C_kJ_per_mol": {"ωB97M-V": -87.7, "PBE0-D3(BJ)": -74.8, "r²SCAN-D4": -99.6, "LC-ωPBE-D3(BJ)": -87.2, "ωB97M-V in C-PCM": -107.0}, "energy_without_thermal_terms_by_ωB97M-V_kJ_per_mol": -179.0, "centre": "Sn6", "centre's_charge": 2.03, "centre's_neighbours": [{"atoms": "Sn6–O5", "group": "OH(Sn), which leaves", "length_ang": 2.122, "bond_order": 0.4, "charge": -0.85, "hydrogen_bonds_accepted": 0}, {"atoms": "Sn6–O8", "group": "OH", "length_ang": 2.009, "bond_order": 0.61, "charge": -0.87, "hydrogen_bonds_accepted": 1, "angle_from_the_leaving_atom": 90}, {"atoms": "Sn6–F9", "group": "F", "length_ang": 2.006, "bond_order": 0.49, "charge": -0.67, "hydrogen_bonds_accepted": 0, "angle_from_the_leaving_atom": 175}, {"atoms": "Sn6–O10", "group": "O(P)", "length_ang": 3.026, "bond_order": 0.06, "charge": -1.05, "hydrogen_bonds_accepted": 1, "angle_from_the_leaving_atom": 76}, {"atoms": "Sn6–O16", "group": "OH", "length_ang": 2.005, "bond_order": 0.62, "charge": -0.88, "hydrogen_bonds_accepted": 1, "angle_from_the_leaving_atom": 86}, {"atoms": "Sn6–O17", "group": "OH", "length_ang": 2.007, "bond_order": 0.63, "charge": -0.86, "hydrogen_bonds_accepted": 1, "angle_from_the_leaving_atom": 84}], "other_changing_bonds": [{"atoms": "O13–H25", "length_ang": 1.06, "bond_order": 0.59}, {"atoms": "O15–H25", "length_ang": 1.432, "bond_order": 0.24}]}, {"point": "intermediate 1", "what": "an intermediate with the bond whole, and a new group other than water on the metal", "molecules": "Sn₂H₁₄PO₁₃F", "free_energy_at_25_C_kJ_per_mol": {"ωB97M-V": -138.8, "PBE0-D3(BJ)": -119.0, "r²SCAN-D4": -148.9, "LC-ωPBE-D3(BJ)": -136.5, "ωB97M-V in C-PCM": -146.5}, "energy_without_thermal_terms_by_ωB97M-V_kJ_per_mol": -236.8, "centre": "Sn6", "centre's_charge": 2.01, "centre's_neighbours": [{"atoms": "Sn6–O5", "group": "OH(Sn), which leaves", "length_ang": 2.122, "bond_order": 0.41, "charge": -0.84, "hydrogen_bonds_accepted": 0}, {"atoms": "Sn6–O7", "group": "OH", "length_ang": 2.046, "bond_order": 0.54, "charge": -0.89, "hydrogen_bonds_accepted": 1, "angle_from_the_leaving_atom": 82}, {"atoms": "Sn6–O8", "group": "OH", "length_ang": 2.006, "bond_order": 0.64, "charge": -0.95, "hydrogen_bonds_accepted": 0, "angle_from_the_leaving_atom": 176}, {"atoms": "Sn6–F9", "group": "F", "length_ang": 2.001, "bond_order": 0.48, "charge": -0.67, "hydrogen_bonds_accepted": 0, "angle_from_the_leaving_atom": 88}, {"atoms": "Sn6–O10", "group": "O(P)", "length_ang": 2.102, "bond_order": 0.43, "charge": -0.99, "hydrogen_bonds_accepted": 0, "angle_from_the_leaving_atom": 84}, {"atoms": "Sn6–O17", "group": "OH₂", "length_ang": 2.196, "bond_order": 0.34, "charge": -0.72, "hydrogen_bonds_accepted": 0, "angle_from_the_leaving_atom": 91}]}, {"point": "held point 1", "what": "No lower saddle was found for this part, in which Sn6–O5 breaks and H26 moves from O16 to O1. In its place this is the structure relaxed with O5–Sn6 held apart, from which DFT falls to the bonded side when it's let go.", "force_left_on_that_bond_eV_per_ang": 0.04, "free_energy_at_25_C_kJ_per_mol": {"ωB97M-V": -75.2, "PBE0-D3(BJ)": -64.9, "r²SCAN-D4": -87.6, "LC-ωPBE-D3(BJ)": -77.7, "ωB97M-V in C-PCM": -69.9}, "energy_without_thermal_terms_by_ωB97M-V_kJ_per_mol": -163.4, "centre": "Sn6", "centre's_charge": 2.04, "centre's_neighbours": [{"atoms": "Sn6–O5", "group": "OH(Sn), which leaves", "length_ang": 3.649, "bond_order": 0, "charge": -0.86, "hydrogen_bonds_accepted": 1}, {"atoms": "Sn6–O7", "group": "OH", "length_ang": 1.984, "bond_order": 0.69, "charge": -0.93, "hydrogen_bonds_accepted": 0, "angle_from_the_leaving_atom": 177}, {"atoms": "Sn6–O8", "group": "OH", "length_ang": 2.023, "bond_order": 0.59, "charge": -0.86, "hydrogen_bonds_accepted": 1, "angle_from_the_leaving_atom": 63}, {"atoms": "Sn6–F9", "group": "F", "length_ang": 2.007, "bond_order": 0.48, "charge": -0.67, "hydrogen_bonds_accepted": 0, "angle_from_the_leaving_atom": 84}, {"atoms": "Sn6–O14", "group": "O(P)", "length_ang": 2.031, "bond_order": 0.51, "charge": -1.0, "hydrogen_bonds_accepted": 0, "angle_from_the_leaving_atom": 74}, {"atoms": "Sn6–O16", "group": "OH", "length_ang": 2.052, "bond_order": 0.53, "charge": -0.86, "hydrogen_bonds_accepted": 1, "angle_from_the_leaving_atom": 83}]}, {"point": "the products' complex", "molecules": "SnH₈PO₈F + SnH₆O₅", "free_energy_at_25_C_kJ_per_mol": {"ωB97M-V": -103.0, "PBE0-D3(BJ)": -92.2, "r²SCAN-D4": -119.9, "LC-ωPBE-D3(BJ)": -104.3, "ωB97M-V in C-PCM": -112.3}, "energy_without_thermal_terms_by_ωB97M-V_kJ_per_mol": -197.8, "centre": "Sn6", "centre's_charge": 2.02, "centre's_neighbours": [{"atoms": "Sn6–O5", "group": "OH(Sn), which leaves", "length_ang": 3.828, "bond_order": 0, "charge": -0.85, "hydrogen_bonds_accepted": 1}, {"atoms": "Sn6–O7", "group": "OH", "length_ang": 2.025, "bond_order": 0.57, "charge": -0.86, "hydrogen_bonds_accepted": 1}, {"atoms": "Sn6–O8", "group": "OH", "length_ang": 2.028, "bond_order": 0.59, "charge": -0.89, "hydrogen_bonds_accepted": 1}, {"atoms": "Sn6–F9", "group": "F", "length_ang": 1.995, "bond_order": 0.49, "charge": -0.66, "hydrogen_bonds_accepted": 0}, {"atoms": "Sn6–O14", "group": "O(P)", "length_ang": 2.122, "bond_order": 0.41, "charge": -0.99, "hydrogen_bonds_accepted": 0}, {"atoms": "Sn6–O15", "group": "OH₂", "length_ang": 2.193, "bond_order": 0.35, "charge": -0.71, "hydrogen_bonds_accepted": 0}, {"atoms": "Sn6–O17", "group": "OH₂", "length_ang": 2.134, "bond_order": 0.4, "charge": -0.72, "hydrogen_bonds_accepted": 0}]}], "barrier": {"at_25_C_kJ_per_mol": {"ωB97M-V": 63.6, "PBE0-D3(BJ)": 54.2, "r²SCAN-D4": 61.3, "LC-ωPBE-D3(BJ)": 58.8, "ωB97M-V in C-PCM": 76.6}, "range_over_the_methods_kJ_per_mol": 22.4, "that_range_as_percent_of_ωB97M-V's_barrier": 35, "by_ωB97M-V_it_runs": "from intermediate 1 to held point 1", "its_parts_by_ωB97M-V_kJ_per_mol": {"energy_in_a_vacuum": 194.7, "the_continuum": -121.4, "zero_point_energy": -7.6, "thermal_enthalpy": 0.4, "minus_T_times_entropy": -2.5}, "the_same_rise_by_the_structures'_B3LYP-D4_kJ_per_mol": 53.7}, "rates": [{"celsius": 25, "barrier_by_ωB97M-V_kJ_per_mol": 63.6, "log10_of_the_rate_per_second_with_1_mol_per_L_of_etchant": {"ωB97M-V": 1.6, "PBE0-D3(BJ)": 3.3, "r²SCAN-D4": 2.1, "LC-ωPBE-D3(BJ)": 2.5, "ωB97M-V in C-PCM": -0.6}}, {"celsius": 80, "barrier_by_ωB97M-V_kJ_per_mol": 63.6, "log10_of_the_rate_per_second_with_1_mol_per_L_of_etchant": {"ωB97M-V": 3.5, "PBE0-D3(BJ)": 4.9, "r²SCAN-D4": 3.8, "LC-ωPBE-D3(BJ)": 4.2, "ωB97M-V in C-PCM": 1.5}}, {"celsius": 160, "barrier_by_ωB97M-V_kJ_per_mol": 63.8, "log10_of_the_rate_per_second_with_1_mol_per_L_of_etchant": {"ωB97M-V": 5.3, "PBE0-D3(BJ)": 6.4, "r²SCAN-D4": 5.5, "LC-ωPBE-D3(BJ)": 5.8, "ωB97M-V in C-PCM": 3.7}}], "other_minima": [{"point": "intermediate 2", "what": "an intermediate with the bond whole, and a new group other than water on the metal", "molecules": "Sn₂H₁₂PO₁₂F + H₂O", "free_energy_at_25_C_kJ_per_mol": {"ωB97M-V": -131.0, "PBE0-D3(BJ)": -115.3, "r²SCAN-D4": -142.5, "LC-ωPBE-D3(BJ)": -129.3, "ωB97M-V in C-PCM": -135.5}, "energy_without_thermal_terms_by_ωB97M-V_kJ_per_mol": -226.9, "centre": "Sn6", "centre's_charge": 2.0, "centre's_neighbours": [{"atoms": "Sn6–O5", "group": "OH(Sn), which leaves", "length_ang": 2.15, "bond_order": 0.38, "charge": -0.85, "hydrogen_bonds_accepted": 0}, {"atoms": "Sn6–O7", "group": "OH", "length_ang": 1.998, "bond_order": 0.66, "charge": -0.94, "hydrogen_bonds_accepted": 0, "angle_from_the_leaving_atom": 94}, {"atoms": "Sn6–O8", "group": "OH", "length_ang": 2.033, "bond_order": 0.56, "charge": -0.88, "hydrogen_bonds_accepted": 1, "angle_from_the_leaving_atom": 86}, {"atoms": "Sn6–F9", "group": "F", "length_ang": 2.017, "bond_order": 0.46, "charge": -0.64, "hydrogen_bonds_accepted": 1, "angle_from_the_leaving_atom": 174}, {"atoms": "Sn6–O12", "group": "O(P)", "length_ang": 2.145, "bond_order": 0.4, "charge": -1.02, "hydrogen_bonds_accepted": 0, "angle_from_the_leaving_atom": 85}, {"atoms": "Sn6–O14", "group": "O(P)", "length_ang": 2.176, "bond_order": 0.36, "charge": -0.98, "hydrogen_bonds_accepted": 1, "angle_from_the_leaving_atom": 85}]}], "ways_into_side_wells": [{"from": "intermediate 1", "to": "intermediate 2", "point": "saddle 2", "what": "Between the two ends of its descents, Sn6–O14 forms.", "unstable_mode_per_cm": "64i", "that_mode_mostly_changes": ["Sn6–O14"], "free_energy_at_25_C_kJ_per_mol": {"ωB97M-V": -98.8, "PBE0-D3(BJ)": -86.0, "r²SCAN-D4": -108.6, "LC-ωPBE-D3(BJ)": -100.8, "ωB97M-V in C-PCM": -98.9}, "energy_without_thermal_terms_by_ωB97M-V_kJ_per_mol": -191.0, "centre": "Sn6", "centre's_charge": 2.04, "centre's_neighbours": [{"atoms": "Sn6–O5", "group": "OH(Sn), which leaves", "length_ang": 2.115, "bond_order": 0.39, "charge": -0.84, "hydrogen_bonds_accepted": 0}, {"atoms": "Sn6–O7", "group": "OH", "length_ang": 1.991, "bond_order": 0.66, "charge": -0.89, "hydrogen_bonds_accepted": 1, "angle_from_the_leaving_atom": 85}, {"atoms": "Sn6–O8", "group": "OH", "length_ang": 2.002, "bond_order": 0.62, "charge": -0.86, "hydrogen_bonds_accepted": 1, "angle_from_the_leaving_atom": 87}, {"atoms": "Sn6–F9", "group": "F", "length_ang": 1.997, "bond_order": 0.5, "charge": -0.66, "hydrogen_bonds_accepted": 0, "angle_from_the_leaving_atom": 176}, {"atoms": "Sn6–O12", "group": "O(P)", "length_ang": 2.012, "bond_order": 0.57, "charge": -1.0, "hydrogen_bonds_accepted": 0, "angle_from_the_leaving_atom": 86}, {"atoms": "Sn6–O14", "group": "O(P)", "length_ang": 3.031, "bond_order": 0.05, "charge": -1.03, "hydrogen_bonds_accepted": 1, "angle_from_the_leaving_atom": 76}]}], "net_reaction": {"about": "That bond's reaction with the neutral reagent, between separate molecules in the continuum with no explicit water, each at 1 mol/L but for water, which is pure. Against eight measured equilibria, ωB97M-V's net reactions are 28 kJ/mol (109%) too favourable for the four in which HF replaces a borate's OH, and 6 (47%) off on average for the rest.", "smiles": "O=P(O)(O)O + [OH][Sn]([OH])([OH])[O][Sn]([OH])([OH])[F] >> O=P(O)(O)[O][Sn]([OH])([OH])[F] + [OH][Sn]([OH])([OH])[OH]", "free_energy_at_25_C_kJ_per_mol": {"ωB97M-V": -6.0, "PBE0-D3(BJ)": -5.8, "r²SCAN-D4": -4.2, "LC-ωPBE-D3(BJ)": -7.0, "CCSD(T)": -3.0, "ωB97M-V in C-PCM": -3.3}, "energy_without_thermal_terms_by_ωB97M-V_kJ_per_mol": -0.3}, "other_saddles_or_held_points": {"about": "These are the structures' own B3LYP-D4 energies, with no thermal terms, above the reactants' complex. None is on the paths above.", "list": [{"between": ["the products' complex", "intermediate 2"], "is_a_saddle": false, "energy_kJ_per_mol": 44.8, "changing_bonds_ang": ["O–Sn 3.65"]}]}, "starts_in_the_search": 10001, "doubts": ["Some of these results are doubtful; see the notes after them."], "series": ["M(OH)₂F–OM(OH)₃, in which what changes is the element M", "Sn(OH)₂F–OSn(OH)₃ with each etchant"], "structures_ang": {"the separate cluster": ["O -0.708 2.551 1.496", "Sn 0.516 1.326 0.551", "O 2.090 2.367 -0.033", "O 0.858 -0.186 1.799", "O -0.402 0.440 -0.965", "Sn -0.742 -1.487 -1.156", "O -0.110 -2.466 0.432", "O -2.524 -1.957 -1.842", "F 0.331 -2.078 -2.684", "H -0.805 3.397 1.025", "H 2.650 1.856 -0.644", "H 1.758 -0.177 2.167", "H 0.307 -1.806 1.039", "H -3.220 -1.780 -1.185"], "the reactants' complex": ["O 1.645 1.075 1.951", "Sn 0.876 -0.738 1.803", "O 1.544 -2.262 2.880", "O -0.835 -0.419 2.887", "O -0.321 -1.173 0.179", "Sn -2.125 -0.356 -0.671", "O -2.922 -2.180 -0.923", "O -1.314 1.575 -0.221", "F -3.825 0.551 -1.181", "O 0.884 1.224 -2.976", "P 1.898 1.425 -1.783", "O 1.158 1.959 -0.570", "O 2.898 2.537 -2.351", "O 2.749 0.207 -1.549", "O -2.827 -0.210 1.368", "O 2.409 -1.373 0.383", "O -1.241 -0.111 -2.477", "H 1.588 1.489 1.052", "H 0.997 -2.373 3.675", "H -0.739 0.344 3.482", "H -2.355 -2.860 -0.527", "H -1.541 1.943 0.650", "H 0.044 0.682 -2.752", "H -0.297 1.719 -0.368", "H 2.484 3.401 -2.515", "H -3.503 -0.876 1.583", "H -2.064 -0.295 2.072", "H 2.570 -0.715 -0.402", "H 3.271 -1.567 0.789", "H 0.161 -1.693 -0.489", "H -1.268 -0.929 -2.999"], "saddle 1": ["O -0.495 3.299 -2.204", "Sn -0.165 1.981 -0.716", "O -0.285 0.522 -2.345", "O 0.071 3.233 0.845", "O 0.435 0.344 0.470", "Sn 1.538 -1.437 0.133", "O 2.004 2.036 -1.178", "O 0.425 -1.799 -1.499", "F 2.550 -3.162 -0.030", "O -1.305 -2.413 0.475", "P -2.091 -1.688 1.512", "O -3.263 -2.557 2.145", "O -2.911 -0.463 1.046", "O -1.176 -1.260 2.722", "O -2.093 1.509 -0.226", "O 3.045 -0.245 -0.439", "O 1.315 -1.700 2.111", "H -0.455 4.205 -1.858", "H -0.007 -0.431 -2.100", "H 1.001 3.485 0.952", "H 2.213 2.279 -2.095", "H -0.419 -2.141 -1.131", "H 1.653 -2.566 2.397", "H -2.972 -3.399 2.535", "H -2.485 0.337 0.498", "H 2.496 1.174 -0.971", "H -2.716 1.681 -0.950", "H 3.739 -0.706 -0.938", "H 0.216 0.772 -3.141", "H 0.329 0.562 1.411", "H -0.192 -1.455 2.571"], "intermediate 1": ["O -2.444 -2.313 1.136", "Sn -0.691 -1.359 1.385", "O 1.134 -0.398 1.445", "O -0.261 -2.255 3.130", "O -1.005 -0.250 -0.401", "Sn -0.640 1.750 -1.007", "O -2.046 2.127 0.432", "O -0.151 3.627 -1.522", "F -1.920 1.449 -2.514", "O 0.925 0.910 -2.131", "P 1.724 -0.401 -2.039", "O 2.599 -0.391 -0.726", "O 2.794 -0.374 -3.210", "O 0.924 -1.659 -2.164", "O 0.338 -2.839 0.106", "O -1.663 0.384 2.283", "O 0.833 2.005 0.601", "H -2.916 -1.974 0.359", "H 1.623 -0.581 2.264", "H -1.001 -2.807 3.429", "H -2.032 3.055 0.715", "H -0.571 3.874 -2.361", "H 1.691 2.334 0.281", "H 2.068 -0.455 0.134", "H 3.293 0.457 -3.302", "H -0.183 -3.645 -0.053", "H 0.595 -2.472 -0.802", "H -1.182 0.772 3.033", "H -1.847 1.146 1.613", "H -1.006 -0.837 -1.177", "H 1.019 1.118 1.062"], "held point 1": ["O -0.970 -0.543 1.126", "Sn -0.997 1.620 0.803", "O 1.040 1.687 1.519", "O -1.130 3.583 0.375", "O -0.281 1.195 -1.034", "Sn 2.222 -1.420 -0.575", "O 3.610 -2.798 -0.241", "O 2.702 0.450 0.031", "F 2.789 -0.916 -2.432", "O -0.680 -0.631 -2.742", "P -0.734 -2.073 -2.114", "O -1.853 -2.039 -0.981", "O -1.089 -3.088 -3.132", "O 0.612 -2.347 -1.395", "O -3.004 1.167 -0.072", "O 1.245 -1.675 1.212", "O -1.786 1.623 2.649", "H -1.610 -1.490 -0.191", "H 1.174 1.392 2.436", "H -1.383 4.103 1.155", "H 4.237 -2.854 -0.981", "H 3.031 1.000 -0.699", "H 1.723 1.189 0.926", "H 0.166 1.960 -1.427", "H -0.534 0.122 -2.059", "H -0.018 -1.010 1.210", "H -3.008 0.448 -0.731", "H -3.691 0.940 0.581", "H 1.761 -1.328 1.958", "H -2.068 2.517 2.901", "H -1.475 -0.784 1.922"], "the products' complex": ["O 3.355 -1.724 -2.074", "Sn 1.646 -1.208 -1.178", "O 0.215 -2.237 -2.246", "O 1.453 -2.405 0.406", "O 1.223 0.586 -2.043", "Sn -0.500 1.557 1.235", "O 1.272 0.947 2.001", "O -2.228 2.090 0.315", "F -0.441 3.254 2.283", "O -2.638 -1.304 1.382", "P -2.018 -1.038 0.043", "O -2.953 -0.142 -0.877", "O -1.784 -2.349 -0.756", "O -0.664 -0.270 0.168", "O -1.558 0.535 2.861", "O 2.805 -0.006 0.212", "O 0.582 2.381 -0.411", "H 3.193 -2.336 -2.810", "H 0.019 -1.831 -3.107", "H 0.617 -2.897 0.361", "H 1.156 0.329 2.741", "H -2.834 2.561 0.909", "H 0.866 1.660 -1.116", "H -2.888 0.806 -0.550", "H -0.998 -2.326 -1.452", "H -2.082 -0.232 2.449", "H -2.193 1.090 3.349", "H 2.222 0.383 0.971", "H 3.267 0.746 -0.197", "H 0.507 0.504 -2.696", "H 1.382 2.880 -0.172"], "intermediate 2": ["O -0.238 1.003 -2.869", "Sn -0.061 -1.058 -2.214", "O 0.024 -2.770 -0.890", "O -1.326 -1.832 -3.555", "O 1.167 -0.172 -0.773", "Sn 0.891 1.347 0.723", "O 2.756 2.050 0.573", "O -0.171 2.351 -0.690", "F 0.488 2.643 2.215", "O -0.230 -2.257 1.623", "P -0.120 -0.860 2.149", "O 1.308 -0.225 2.121", "O -0.687 -0.829 3.615", "O -0.883 0.216 1.276", "O 1.596 -1.486 -3.248", "O -0.533 1.613 4.519", "O -1.805 -0.571 -0.976", "H -0.243 1.644 -2.060", "H -0.603 -3.482 -1.107", "H -2.241 -1.832 -3.230", "H 3.203 1.673 -0.202", "H 0.101 3.281 -0.762", "H -0.081 -2.566 0.113", "H 1.923 -0.745 -0.560", "H -0.636 0.095 4.038", "H -1.029 1.193 -3.403", "H 1.391 -2.066 -3.999", "H 0.115 1.718 5.232", "H -0.139 2.068 3.740", "H -2.378 0.117 -1.359", "H -1.556 -0.261 -0.041"], "saddle 2": ["O -2.280 0.641 -0.546", "Sn -0.727 1.370 0.730", "O 1.081 1.998 1.730", "O -1.487 3.199 0.974", "O 0.452 -0.313 0.386", "Sn 0.952 -1.615 -1.204", "O 2.820 -1.450 -0.534", "O 0.525 -0.097 -2.437", "F 1.288 -2.881 -2.713", "O -2.332 -4.178 -0.151", "P -1.668 -2.848 -0.044", "O -0.088 -3.020 -0.208", "O -1.912 -2.314 1.443", "O -2.071 -1.772 -1.050", "O -1.476 0.255 2.237", "O 3.233 1.024 0.669", "O 0.217 2.061 -1.098", "H -2.204 -0.398 -0.760", "H 1.189 2.960 1.827", "H -2.377 3.157 1.359", "H 3.479 -1.858 -1.121", "H -0.038 -0.342 -3.190", "H 1.945 1.621 1.327", "H 0.679 -0.729 1.234", "H -1.721 -1.357 1.654", "H -2.358 1.108 -1.395", "H -2.266 0.648 2.641", "H 3.964 0.922 1.297", "H 3.116 0.136 0.250", "H -0.256 2.781 -1.549", "H 0.319 1.289 -1.759"]}, "notes_on_the_results": {"doubts": ["The highest point of the climb is held point 1, and no saddle, so the barrier is only a rough one."]}, "run_times": ["search by a learned potential (OrbMol-v2) plus a model of solvation (31 atoms): 728 s on 32 vCPUs (AMD EPYC).", "convergence of saddles, with the descents to their ends, by B3LYP-D4 in C-PCM water, in PySCF, 7 runs (31 atoms): 571 to 1,521 s each on 16 vCPUs (AMD EPYC, Intel Xeon).", "relaxation of the lowest candidates by B3LYP-D4 in C-PCM water, in PySCF, 4 runs (31 atoms): 882 to 2,097 s each on 16 vCPUs (AMD EPYC, Intel Xeon).", "search by a learned potential (OrbMol-v2) plus a model of solvation, 8 runs (13 to 31 atoms): 81 to 1,319 s each on 16 vCPUs (AMD EPYC, Intel Xeon).", "vibrations by B3LYP-D4 in C-PCM water, in PySCF, 8 runs (31 atoms): 1,171 to 2,491 s each on 32 vCPUs (AMD EPYC).", "def2-TZVPD single points in PySCF, in four functionals in SMD water, and in ωB97M-V also in C-PCM and a vacuum, 11 runs (31 atoms): 1,214 to 2,270 s each on 8 vCPUs (AMD EPYC, Intel Xeon).", "relaxed scan of a bond by B3LYP-D4 in C-PCM water, in PySCF (31 atoms): 1,375 s on 16 vCPUs (AMD EPYC).", "relaxation of the lowest candidates by B3LYP-D4 in C-PCM water, in PySCF, 2 runs (13 to 14 atoms): 207 to 300 s each on 8 vCPUs (AMD EPYC).", "vibrations by B3LYP-D4 in C-PCM water, in PySCF, 4 runs (13 to 17 atoms): 184 to 251 s each on 16 vCPUs (AMD EPYC).", "relaxation of the lowest candidates by B3LYP-D4 in C-PCM water, in PySCF, 4 runs (8 to 17 atoms): 66 to 276 s each on 4 vCPUs (AMD EPYC, Intel Xeon).", "def2-TZVPD single points in PySCF, in four functionals in SMD water, and in ωB97M-V also in C-PCM and a vacuum, 6 runs (8 to 17 atoms): 89 to 402 s each on 4 vCPUs (AMD EPYC, Intel Xeon).", "search by a learned potential (OrbMol-v2) plus a model of solvation, 2 runs (8 to 9 atoms): 143 to 161 s each on 4 vCPUs (AMD EPYC).", "vibrations by B3LYP-D4 in C-PCM water, in PySCF, 2 runs (8 to 9 atoms): 79 to 149 s each on 4 vCPUs (AMD EPYC, Intel Xeon)."]}